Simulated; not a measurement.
{"formula": "BaTi4O9", "space_group": "Pmmn", "property": "the electronic and static permittivities, Born charges and optical vibrations at Γ", "method": {"name": "the dielectric response, starting from the crystal as relaxed in PBE0", "program": "our DFT code", "run_in": "PBE0", "by_quantity": ["birefringence: PBE0, of the electrons alone, at long wavelengths; in size", "refractive index: PBE0, of the electrons alone, at long wavelengths"], "in_general": "Perturbation theory gives the electronic permittivity and, except in most magnets, the Born charges. Where it can't take the ground state's functional, another stands in. Harmonic vibrations give the ions' part. Against measurements, r²SCAN's electronic permittivity was typically 5% off (HSE06's 2%), at worst 31% high or 66% low, and the top frequency 3%. Across 120 crystals, r²SCAN's static permittivity was typically 4% off below 20, and 21% above. Our DFT code gives the electrons' response and force constants. A repeat uses VASP. Our own scripts take slopes where runs give only forces or Berry phases, impose symmetry and sum rules, find the modes, and apply Gonze and Lee's formulas.", "caveats": ["Our DFT code calculated the response to a field and the vibrations at Γ by perturbation theory in PBE0, for the relaxed crystal. The force constants come from a coarser k-mesh than usual, and are corrected by the change that r²SCAN shows between the two. The field's k-mesh was a little too coarse. So the response is corrected by two thirds of the change that r²SCAN shows from that mesh to a converged one, since HSE06's electronic permittivity changed by about that share in our tests.", "Those differ slightly, which adds to the error of any difference between the runs, and can by itself fail a check."]}, "structure": {"origin_choice": 2, "cell": {"a": 3.772, "b": 14.545, "c": 6.309}, "sites": [["Ba", "2a", 0.25, 0.25, 0.2161], ["Ti", "4e", 0.25, 0.538, 0.6955], ["Ti", "4e", 0.25, 0.6284, 0.2476], ["O", "2b", 0.25, 0.75, 0.1626], ["O", "4e", 0.25, 0.0101, 0.3475], ["O", "4e", 0.25, 0.0988, 0.7599], ["O", "4e", 0.25, 0.5962, 0.9363], ["O", "4e", 0.25, 0.6504, 0.5418]], "relaxed_in": "PBE0", "starting_structure": "a calculated one from the Materials Project"}, "values": {"electronic_permittivity": 4.7, "static_permittivity": 46.2, "refractive_index": 2.169, "birefringence": 0.051, "lowest_optical_vibration_at_Γ_in_cm⁻¹": 46, "highest_vibration_at_Γ_without_the_longitudinal_shift_in_cm⁻¹": 904, "highest_vibration_at_Γ_with_the_longitudinal_shift_in_cm⁻¹": 975}, "notes_on_the_results": {"notes": ["Our DFT code calculated the response to a field and the vibrations at Γ by perturbation theory in PBE0, for the relaxed crystal. The force constants come from a coarser k-mesh than usual, and are corrected by the change that r²SCAN shows between the two. The field's k-mesh was a little too coarse. So the response is corrected by two thirds of the change that r²SCAN shows from that mesh to a converged one, since HSE06's electronic permittivity changed by about that share in our tests. Uncorrected, its mean is 4.65.", "Electronic permittivity ε∞, with the ions held: 4.70 along a, 4.59 along b and 4.82 along c, with a mean of 4.70. Well below the gap and above the vibrations, the mean gives a refractive index of 2.169, and the birefringence is 0.051.", "Born charges in e, as means over directions, with their range over an element's sites: Ba +2.89, Ti +4.96 to +6.19, O −3.13 to −2.65.", "Static permittivity, with the ions free and the cell held: 55.9 along a, 37.0 along b and 45.6 along c, with a mean of 46.2. Of the 41.5 that the ions add to the mean, 6.21 comes from the vibration at 62 cm⁻¹ (kinetic energy 69% Ba, 18% O and 13% Ti), 5.83 from that at 134 cm⁻¹ (67% Ti and 33% O) and 4.74 from that at 57 cm⁻¹ (70% Ba, 16% O and 14% Ti). The polar vibrations' mean frequency, weighted by what each adds and taken over inverse squares, is 92 cm⁻¹.", "Optical vibrations at Γ, without the longitudinal shift, run from 46 to 904 cm⁻¹, and number 81. The lowest one's kinetic energy is 93% Ba, and the highest one's 89% O and 11% Ti. With the field that a long polar wave brings, the highest frequency in any direction is 975 cm⁻¹, and that vibration's kinetic energy is 79% O and 20% Ti."]}, "run_times": {"this_calculation": ["Our DFT code, PBE0 DFPT Γ-point phonons with their ground state (28 atoms, 18 k-points): 23 min on 32 vCPUs (AMD EPYC).", "Our DFT code, r²SCAN DFPT Γ-point phonons with their ground state, 2 runs (28 atoms): 31 s (18 k-points) and 62 s (24 k-points) on 16 vCPUs (AMD EPYC).", "Our DFT code, PBE0 single point (28 atoms, 8 k-points): 16 s on 16 vCPUs (AMD EPYC).", "Our DFT code, PBE0 DFPT permittivity and Born charges with their ground state (28 atoms, 8 k-points): 15 min on 16 vCPUs (AMD EPYC).", "Our DFT code, r²SCAN DFPT permittivity and Born charges with their ground state (28 atoms, 8 k-points): 1.7 min on 16 vCPUs (Intel Xeon).", "Our DFT code, r²SCAN DFPT permittivity and Born charges with their ground state (28 atoms, 24 k-points, further k-points of its own for the field's response): 54 s on 16 vCPUs (AMD EPYC).", "Together these used 17 vCPU-hours."]}}